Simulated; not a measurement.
{"formula": "AlAs", "space_group": "F-43m", "property": "sound speeds, the Debye temperature, and rough estimates of the thermal conductivity", "method": {"name": "Christoffel's equation for sound, starting from the crystal as relaxed in r²SCAN+D3", "program": "dft", "run_in": "r²SCAN+D3", "by_quantity": ["Debye temperature, longitudinal speed of sound, transverse speed of sound: r²SCAN+D3, from the elastic constants"], "in_general": "The elastic constants, from strained cells in the ground state's own method, give the speeds and the Debye temperature. Cahill's model gives the conductivity of a glass, and Slack's formula a rough one for the crystal, with no scattering calculated and the anharmonicity guessed from Poisson's ratio. In our test on 51 measured crystals, with r²SCAN's elastic constants, Slack's was typically off by a factor of 2.6, either way. The ground state's own program gives the stresses. Our own scripts fit the elastic constants to them, and apply the published formulas."}, "values": {"longitudinal_sound_speed_of_a_polycrystal_in_km/s": 6.08, "shear_sound_speed_of_a_polycrystal_in_km/s": 3.47, "Debye_mean_of_the_sound_speeds_in_km/s": 3.83, "highest_sound_speed_in_any_direction_in_km/s": 6.47, "lowest_sound_speed_in_any_direction_in_km/s": 2.85, "acoustic_impedance_of_a_polycrystal_in_MRayl": 22.8, "Debye_temperature_from_the_elastic_constants_in_K": 403, "least_lattice_thermal_conductivity_at_300_K_by_Cahill's_model_in_W/(m_K)": 0.81, "lattice_thermal_conductivity_at_300_K_by_Slack's_formula_in_W/(m_K)": 26.8}, "structure": {"cell": {"a": 5.653}, "sites": [["Al", "4a", 0, 0, 0], ["As", "4c", 0.25, 0.25, 0.25]], "relaxed_in": "r²SCAN+D3", "starting_structure": "a measured one from the Crystallography Open Database"}, "notes_on_the_results": {"notes": ["Sound, from the elastic constants by the DFT code's r²SCAN+D3: in a polycrystal 6.08 km/s lengthwise and 3.47 in shear, from a bulk modulus of 78.1 GPa, a shear modulus of 45.2 GPa and a density of 3.75 g/cm³. Its acoustic impedance is 22.8 MRayl.", "The three waves' speeds in km/s are 5.63, 3.97 and 3.97 along a. Over all directions they range from 2.85 to 6.47.", "Debye temperature: 403 K, from a mean speed of 3.83 km/s, which is over the single crystal's directions and weights the slowest waves most.", "Cahill's model gives 0.81 W/(m K) at 300 K for the conductivity that its lattice would have as a glass, which is roughly the least that it could have.", "Slack's formula gives 27 W/(m K) at 300 K, for 2 atoms in the primitive cell and a Grüneisen parameter of 1.54, which is only guessed from Poisson's ratio, 0.26. No scattering of phonons was calculated."]}, "run_times": {"this_calculation": ["r²SCAN+D3 relaxation in a fixed cell for the elastic constants, 2 runs (2 atoms, 432 k-points, 3 steps): 6 to 7 s each on 4 vCPUs (Intel Xeon)."]}}